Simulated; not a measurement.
{"formula": "Ba2B10O17", "space_group": "P-1", "property": "elastic stiffness", "method": {"name": "r²SCAN, from the stresses under small strains with the atoms relaxed, at 0 K", "program": "dft", "known_error": "In our tests of r²SCAN on semiconductors and insulators without moments, the bulk modulus was typically 6% from the measured one (167 crystals), and the shear modulus 4%, mostly too high (57)."}, "notes": ["The remaining notes are on the crystal's structure and ground state.", "The gap in r²SCAN is typically 20 to 30% too narrow, by our tests."], "caution": "Some of these results are doubtful; see the notes after them.", "values": {"bulk_modulus_GPa": null, "shear_modulus_GPa": null, "young_modulus_GPa": null, "poisson_ratio": null, "elastically_stable": null, "elastic_constants_GPa": null, "density_g_per_cm3": 3.47}, "structure": {"cell": {"a": 6.732, "b": 9.926, "c": 10.116, "alpha": 76.09, "beta": 82.74, "gamma": 72.88}, "sites": [["Ba", "2i", 0.2279, 0.4775, 0.2097], ["Ba", "2i", 0.2477, 0.0219, 0.278], ["B", "2i", 0.0142, 0.7686, 0.4742], ["B", "2i", 0.1356, 0.2497, 0.9798], ["B", "2i", 0.2164, 0.7069, 0.8839], ["B", "2i", 0.2365, 0.5045, 0.5308], ["B", "2i", 0.247, 0.1071, 0.6979], ["B", "2i", 0.2698, 0.9905, 0.9532], ["B", "2i", 0.2727, 0.7991, 0.6299], ["B", "2i", 0.3008, 0.3894, 0.7828], ["B", "2i", 0.3577, 0.2436, 0.4765], ["B", "2i", 0.5038, 0.729, 0.0108], ["O", "2i", 0.0509, 0.1337, 0.6602], ["O", "2i", 0.0706, 0.6654, 0.9774], ["O", "2i", 0.1343, 0.0976, 0.0087], ["O", "2i", 0.121, 0.6242, 0.4482], ["O", "2i", 0.1603, 0.3117, 0.8327], ["O", "2i", 0.1564, 0.7767, 0.7538], ["O", "2i", 0.1668, 0.2311, 0.4301], ["O", "2i", 0.1674, 0.8293, 0.5153], ["O", "2i", 0.2491, 0.498, 0.6675], ["O", "2i", 0.2949, 0.2629, 0.0552], ["O", "2i", 0.3216, 0.0087, 0.8155], ["O", "2i", 0.3642, 0.8659, 0.0396], ["O", "2i", 0.3462, 0.3953, 0.4693], ["O", "2i", 0.3976, 0.1577, 0.6145], ["O", "2i", 0.4157, 0.6702, 0.9194], ["O", "2i", 0.4742, 0.8022, 0.6258], ["O", "2i", 0.469, 0.374, 0.8519]], "relaxed_in": "r²SCAN", "starting_structure": "a measured one from the Crystallography Open Database"}, "ground_state": {"method": "r²SCAN", "program": "dft", "energy_above_hull_meV_per_atom": 0, "magnetic_order": "none"}, "notes_on_the_results": {"notes": ["A strain of about 1% moves atoms by up to 0.16 Å, too far for the stresses to be taken as linear in it, so there are no reliable elastic constants. The crystal is very soft along that motion, or unstable. Atoms of the site O2, counting that element's sites in the structure's order, move furthest, one of them roughly along [111], under the strain ε₃ = −1% (x along a and y in the plane of a and b).", "A linear fit to the stresses all the same gives, in GPa, C₁₁ = 165, C₁₂ = 32.5, C₁₃ = 27.2, C₂₂ = 92.3, C₂₃ = 28.1, C₃₃ = 132, C₄₄ = 29.6, C₅₅ = 40.8, C₆₆ = 27.7, C₁₄ = −7.9, C₁₅ = 12.0, C₁₆ = −18.6, C₂₄ = −12.6, C₂₅ = 0.9, C₂₆ = −10.6, C₃₄ = −30.4, C₃₅ = 5.8, C₃₆ = −17.8, C₄₅ = −14.3, C₄₆ = 4.8, C₅₆ = −9.8 (atoms relaxed under strains of about 1%, x along a and y in the plane of a and b). Hill's mean of those gives a bulk modulus of 52.4 GPa and a shear modulus of 33.5 GPa. These numbers may be far off, and don't count as results."]}, "run_times": {"this_property": ["r²SCAN relaxation in a fixed cell for the elastic constants, 12 runs (58 atoms, 36 k-points): from 56 s to 3.2 min (both of those: 7 steps) on 16 vCPUs, summing to 16 min."]}}